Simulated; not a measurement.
{"formula": "Ag3TiSe4", "space_group": "P-43m", "property": "phonon spectrum", "method": {"name": "harmonic phonons by finite displacements in r²SCAN+rVV10", "program": "Our DFT code for the forces and phonopy 4.13 for the interpolation, with our own scripts for the force constants and sums", "known_error": "In our tests of r²SCAN, 11 of 136 crystals with a measured structure had an imaginary mode, and in 7 crystals whose lowest mode was at 20i to 73i cm⁻¹, VASP's lay within 9 cm⁻¹ of it."}, "notes": ["The force constants are from frozen waves at 4 distinct wavevectors, on a superlattice that is at least 12 Å across. The softest waves were calculated again with more k-points.", "The electrons are smeared by 0.15 eV, which weakens any anomaly that comes from the Fermi surface.", "The zone's boundary is listed only where a wave doubles the cell.", "In a metal an imaginary mode can depend on the functional: in our test on a compound without moments, one of about 70i cm⁻¹ in r²SCAN was a real 75 in PBEsol.", "The k-points can move a metal's low modes far: in our tests a denser mesh raised one by half in one metal, and made a large imaginary one real in another.", "The dispersion's lines are in the reciprocal axes of the conventional cell, and run from Γ up to the wave that doubles the primitive cell. A point with * is interpolated, which is least sure for the lowest branches, and can make a real mode imaginary.", "A negative frequency is an imaginary one."], "caution": "Some of these results are doubtful; see the notes after them.", "values": {"has_imaginary_modes": true, "most_imaginary_frequency_cm-1": -14, "most_imaginary_at": "X", "highest_frequency_cm-1": 319, "optical_frequencies_at_gamma_cm-1": [25, 25, 25, 105, 105, 105, 109, 109, 109, 158, 158, 158, 163, 163, 182, 182, 182, 204, 318, 318, 318], "frequencies_at_zone_boundary_cm-1": {"X": [-14, 14, 14, 26, 26, 58, 91, 105, 105, 110, 110, 115, 153, 153, 153, 159, 163, 175, 186, 186, 207, 316, 319, 319], "M": [-6, 13, 13, 20, 58, 58, 74, 105, 107, 112, 115, 115, 150, 150, 150, 166, 166, 169, 185, 188, 206, 313, 313, 318], "R": [3, 3, 3, 57, 57, 57, 73, 73, 118, 118, 118, 124, 152, 152, 152, 170, 170, 170, 186, 186, 205, 309, 309, 309]}, "dispersion_cm-1": {"(ζ, 0, 0)": {"ζ = 0": [0, 0, 0, 25, 25, 25, 105, 105, 105, 109, 109, 109, 158, 158, 158, 163, 163, 182, 182, 182, 204, 318, 318, 318], "ζ = 1/8*": [5, 5, 19, 23, 25, 25, 103, 105, 105, 109, 109, 110, 157, 158, 158, 163, 164, 181, 183, 183, 205, 318, 318, 318], "ζ = 1/4*": [10, 10, 15, 26, 26, 37, 100, 104, 104, 110, 110, 112, 155, 156, 156, 161, 163, 179, 184, 184, 206, 317, 319, 319], "ζ = 3/8*": [-8, 13, 13, 26, 26, 51, 94, 104, 104, 110, 110, 114, 154, 154, 154, 159, 163, 176, 185, 185, 207, 316, 319, 319], "ζ = 1/2": [-14, 14, 14, 26, 26, 58, 91, 105, 105, 110, 110, 115, 153, 153, 153, 159, 163, 175, 186, 186, 207, 316, 319, 319]}, "(ζ, ζ, 0)": {"ζ = 0": [0, 0, 0, 25, 25, 25, 105, 105, 105, 109, 109, 109, 158, 158, 158, 163, 163, 182, 182, 182, 204, 318, 318, 318], "ζ = 1/8*": [7, 15, 22, 22, 24, 26, 102, 105, 105, 109, 110, 110, 157, 157, 157, 163, 163, 180, 183, 183, 205, 318, 318, 318], "ζ = 1/4*": [12, 13, 21, 22, 34, 42, 94, 105, 106, 110, 112, 113, 153, 153, 154, 163, 163, 176, 184, 186, 206, 316, 317, 318], "ζ = 3/8*": [-7, 13, 19, 20, 48, 53, 82, 105, 107, 112, 114, 115, 150, 151, 151, 164, 165, 172, 185, 188, 206, 314, 314, 318], "ζ = 5/12*": [-8, 13, 17, 20, 53, 56, 78, 105, 107, 112, 115, 115, 150, 150, 151, 165, 166, 171, 185, 188, 206, 313, 313, 318], "ζ = 1/2": [-6, 13, 13, 20, 58, 58, 74, 105, 107, 112, 115, 115, 150, 150, 150, 166, 166, 169, 185, 188, 206, 313, 313, 318]}, "(ζ, ζ, ζ)": {"ζ = 0": [0, 0, 0, 25, 25, 25, 105, 105, 105, 109, 109, 109, 158, 158, 158, 163, 163, 182, 182, 182, 204, 318, 318, 318], "ζ = 1/8*": [15, 15, 22, 25, 25, 26, 102, 102, 106, 110, 110, 110, 156, 156, 156, 163, 163, 179, 184, 184, 205, 318, 318, 318], "ζ = 1/4*": [13, 15, 15, 34, 34, 45, 93, 93, 111, 113, 113, 114, 152, 152, 153, 164, 164, 175, 186, 186, 206, 315, 315, 316], "ζ = 3/8*": [4, 8, 8, 48, 48, 55, 81, 81, 116, 116, 116, 121, 151, 151, 152, 168, 168, 171, 186, 186, 205, 311, 311, 311], "ζ = 1/2": [3, 3, 3, 57, 57, 57, 73, 73, 118, 118, 118, 124, 152, 152, 152, 170, 170, 170, 186, 186, 205, 309, 309, 309]}}, "density_of_states": {"bin_width_cm-1": 20, "percent_of_modes": [9, 8, 6, 1, 5, 19, 0, 13, 12, 8, 4, 0, 0, 0, 0, 12], "percent_imaginary": 2.2}, "mean_frequency_cm-1": null, "zero_point_energy_meV_per_atom": null, "vibrational_entropy_J_per_K_mol_atoms": null, "isochoric_heat_capacity_J_per_K_mol_atoms": null}, "structure": {"cell": {"a": 6.148}, "sites": [["Ag", "3c", 0, 0.5, 0.5], ["Ti", "1b", 0.5, 0.5, 0.5], ["Se", "4e", 0.2712, 0.2712, 0.2712]], "relaxed_in": "r²SCAN+rVV10", "starting_structure": "a calculated one, made by putting other elements into a structure from the Materials Project or the Crystallography Open Database and relaxing it with the learned potential PET-OMat"}, "ground_state": {"method": "r²SCAN+rVV10", "program": "our DFT code", "energy_above_hull_meV_per_atom": 106, "magnetic_order": "none"}, "notes_on_the_results": {"notes": ["There are imaginary modes at 2 of the 4 wavevectors that were calculated. The lowest calculated mode is 14i cm⁻¹ at X. It has 71% of its kinetic energy on Ag and 29% on Se. Ag moves furthest. So the crystal, as calculated, would probably distort at 0 K, unless zero-point motion prevents it. Heat can make such a structure stable, which harmonic phonons can't show.", "The sums over the modes don't count as values, since they need every mode to be real. With every imaginary mode, which is 2.2% of all, taken as a real one of the same size, the sums over the zone give a mean frequency of 136 cm⁻¹, a zero-point energy of 25.4 meV per atom, and at 298 K an entropy of 44.8 and a heat capacity of 23.7 J/(K·mol of atoms). The lowest gap in the spectrum runs from 58 to 73 cm⁻¹."]}, "run_times": {"this_property": ["Our DFT code, r²SCAN+rVV10 single point, 2 runs (8 atoms): 32 s (432 k-points) and 47 s (1,024 k-points) on 4 vCPUs (AMD EPYC).", "Our DFT code, r²SCAN+rVV10 single point, 26 runs: from 31 s (8 atoms, 432 k-points) to 3.9 min (16 atoms, 512 k-points) on 16 vCPUs (AMD EPYC), summing to 53 min.", "phonopy, phonon spectrum and thermal properties from given force constants (8 atoms): 2 s on 4 vCPUs (AMD EPYC).", "phonopy, phonon density of states from given force constants (8 atoms): 1 s on 4 vCPUs (AMD EPYC).", "phonopy, phonon dispersion from given force constants (8 atoms): 1 s on 4 vCPUs (AMD EPYC).", "Together these used 14 vCPU-hours."]}}